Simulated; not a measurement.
{"property": "core-level binding energies and their shifts (XPS)", "surface": "hydroxylated wurtzite ZnO(10-10), with 3.0 terminal OH, 3.0 bridging OH and 3.0 H₂O per nm²", "species": "Hacac (acetylacetone (enol)), after a reaction on the surface. It is split into C5H7O2 (bonded to the surface's Zn) and H (bonded to the surface's O). Within the adsorbate 1 O–H bond opened.", "structure_from": "r²SCAN+rVV10 in our DFT code relaxed it, after a search with a learned potential. That search was for the whole adsorbate and met this product on the way, so other products may lie lower, and the barrier to it wasn't calculated. In that functional it lies at -0.86 eV from the clean slab and the free adsorbate.", "series": ["Core levels of the products of the adsorption of Hacac on wurtzite ZnO(10-10), changing how the surface is ended"], "slab": "The slab was cut from the bulk crystal, with 4 bilayers, of which the lowest 2 are held. Water was partly split on it, at places that were sought with the learned potential PET-MAD and ranked in r²SCAN+rVV10. Its back has the same ending, which is held too. Here its cell has 40 H, 82 O, 64 Zn and 5 C in all, on 1.34 nm², which makes 0.75 of the added species per nm².", "definition": "A binding energy is the energy that takes one electron out of that atom's core shell, with the other electrons relaxed and the nuclei held, as in the main line of an X-ray photoelectron spectrum (XPS). It counts from the clean face's vacuum level, with the substrate's own lines held where they are on the clean face, as spectra are aligned in practice. A measured spectrum counts from the sample's Fermi level, and so lies several eV lower, so it's the distances between the lines here, the substrate's included, that compare with one. A shift is this line less the other, so that a positive one is a higher binding energy. Its initial-state part is the change in the depth of the shell's Kohn–Sham level without a hole, and its final-state part is the rest, which is negative where the hole is better screened. Satellites, multiplets and vibrations are left out.", "method": "Plane-wave PAW DFT in VASP 6.6.1, in r²SCAN, HSE06 and PBEsol, all on that one structure, with a cutoff of 450 eV, real-space projectors, Gaussian smearing of 0.05 eV, the Γ point, and the Coulomb kernel cut off across the vacuum. The PAW files are H, O, Zn and C. Each energy is the difference of two self-consistent total energies, with and without the hole (ΔSCF). The hole is spherical and has no spin, and the rest of the core is frozen. The runs have no spin. The electron leaves the slab. Our own classical correction turns the thin slab, with a hole in every cell, into a thick solid with one hole. It treats the hole as a charge in a layered dielectric (after Komsa and Pasquarello, Phys. Rev. Lett. 110, 095505, 2013), whose permittivity is the slab's own answer to a field in r²SCAN. With a hole the bands' fillings are held, with few or no empty bands, so VASP's warnings of too few bands and of their order are expected. The energy is minimised until a step gains under 3 meV, or for at most 16 steps (twice, if those still gain over 30), in PBEsol from the ground state's orbitals, and then in each other functional from the last one's. That aims at the state which grows out of the ground state, though where the hole pulls an empty level down, electrons can drift into it. Charges are Bader's, from critic2, and count the hole's own. They're only a rough guide to a shift, since a hole makes its atom's basin swell, and the border between two atoms of one element moves easily. So a species' gain of Bader electrons overstates what the hole draws from the slab, most of all where its atom is bonded to the surface. A bond here is a distance within about 0.4 Å of the sum of two covalent radii.", "scale": "The calculation gives only differences, so each functional is made to match one measured line of each element, which no shift depends on: O 1s at 539.9 eV in H2O gas (as given by Ozaki et al., 2016); C 1s at 290.84 eV in CH4 gas (as given by Wang and Chong, 2025); Zn 2p3/2 at 1021.8 eV from the Fermi level in zinc (as given by the X-Ray Data Booklet), with HSE06 made to match r²SCAN on ZnMe2 gas instead. ", "known_errors": "Our lab check was on OH, water and small molecules on oxides, half of them on TiO₂. r²SCAN missed 14 measured shifts between two lines of one element in one sample by 0.30 eV on average, or 11% of their mean size (HSE06 by 0.31 eV and PBEsol by 0.29 eV), and by 1.1 at most, and had the right sign in 14 of the 14 of 0.2 eV or more. It missed 4 distances between lines of unlike elements by 0.34 eV on average, or 0.16% (HSE06 by 0.26 eV and PBEsol by 0.53 eV), and by 0.5 at most. That met our own marks. The scale of Zn is set in a metallic crystal, and carries over to other materials less well. On such scales r²SCAN's binding energies of gases were off from measurements by -0.1 to +0.1 eV for Sn, -1.2 to -0.3 eV for Ti, -1.1 to -0.3 eV for Cr, +0.3 to +0.4 eV for Fe and +0.2 to +0.9 eV for Co (at most 0.3%), and no other element was tested. A distance between such a line and another element's has that error too, and shifts between like compounds should be surer. On the molecules by which we chose the PAW files, r²SCAN's shifts differed on average from those of all-electron PySCF, whose whole core relaxes, by 0.03 eV for O (2%; 8 molecules; 0.05 eV in the final-state part alone), 0.05 eV for C (1%; 10 molecules; 0.03 eV in the final-state part alone) and 0.14 eV for Zn (6%; 3 molecules; 0.29 eV in the final-state part alone). In tests on a few insulators and semiconductors, a line moved by 0.03 eV on average and 0.16 at most with the holes twice as far apart, at the same coverage (21 holes, in PBEsol); by 0.03 eV on average and 0.10 at most with a thicker slab (9 holes, in PBEsol); by 0.01 eV on average and 0.08 at most with a finer k-mesh (15 holes, in PBEsol); by 0.03 eV on average and 0.13 at most with a cutoff of 600 eV and exact projectors (9 holes, in r²SCAN). Between our thin slabs of one compound, the distance of the substrate's own lines from each other varies by up to about 0.4 eV (0.7 in SrTiO₃). No shift of a surface species from a free molecule was checked against measurements, and such a one also has the error of the face's vacuum level. The lines are for this coverage, and include the field of the species in the other cells. In three PBEsol tests outside metals, a quarter of the coverage moved a line by 0.14 to 0.37 eV, or 14 to 27% of the species' change to the vacuum level. A line also depends on its structure: bonds 0.02 Å shorter moved one molecule's Hf 4f by 0.22 eV.", "substrate": {"about": "Its own lines are of a hole on one atom near the clean slab's middle, which is only 6 Å under its outermost atoms, moved by their initial-state shifts to the mean of that element's atoms there.", "binding_energy_eV": {"Zn 2p3/2": {"r²SCAN": 1025.69, "HSE06": 1025.85, "PBEsol": 1025.55}, "O 1s": {"r²SCAN": 534.95, "HSE06": 534.95, "PBEsol": 535.05}}, "electronic_permittivity_in_the_slab's_middle_in_r²SCAN": 4.2, "change_of_the_vacuum_level_from_the_clean_face's_in_r²SCAN_eV": -0.6}, "lines": [{"line": "O 1s", "atom": "O1", "which_is": "O in C5H7O2, bonded to C, and to Zn of the surface", "atoms_like_it_with_itself": 2, "bond_lengths_ang": {"C": [1.26], "surface Zn": [2.16]}, "height_over_the_clean_face's_outermost_heavy_atom_ang": 0.1, "binding_energy_eV": {"r²SCAN": 535.98, "HSE06": 535.97, "PBEsol": 535.97}, "shifts": [{"from": "the substrate's own line", "eV": {"r²SCAN": 1.03, "HSE06": 1.02, "PBEsol": 0.92}, "initial-state_part_in_r²SCAN_eV": 0.18, "final-state_part_in_r²SCAN_eV": 0.85}, {"from": "free Hacac's O bonded to C", "eV": {"r²SCAN": -1.23, "HSE06": -1.22, "PBEsol": -1.36}, "initial-state_part_in_r²SCAN_eV": 0.19, "final-state_part_in_r²SCAN_eV": -1.42}], "in_r²SCAN": {"bader_charge_without_and_with_the_hole_e": [-1.23, -0.74], "species'_gain_of_bader_electrons_with_the_hole": 0.16, "range_of_the_like_atoms'_initial-state_shifts_from_this_one_eV": [0.0, 0.18], "correction_for_the_hole's_images_already_included_eV": 2.93}}, {"line": "C 1s", "atom": "C2", "which_is": "C in C5H7O2, bonded to O and 2 C", "atoms_like_it_with_itself": 2, "bond_lengths_ang": {"O": [1.26], "C": [1.41, 1.5]}, "height_over_the_clean_face's_outermost_heavy_atom_ang": 1.4, "doubt": "Its energy was slow to settle, probably as electrons drifted into a level that the hole pulls down. So every functional's value may include some or all of that transfer, and a measured line may be split, or lie higher. ", "binding_energy_eV": {"r²SCAN": 291.62, "HSE06": 291.91, "PBEsol": 291.47}, "shifts": [{"from": "free Hacac's C bonded to O and 2 C (the mean of 2 such atoms, at 292.87 eV in r²SCAN)", "eV": {"r²SCAN": -1.25, "HSE06": -1.14, "PBEsol": -1.38}, "initial-state_part_in_r²SCAN_eV": 0.08, "final-state_part_in_r²SCAN_eV": -1.33}], "in_r²SCAN": {"bader_charge_without_and_with_the_hole_e": [0.81, -0.36], "species'_gain_of_bader_electrons_with_the_hole": 0.19, "range_of_the_like_atoms'_initial-state_shifts_from_this_one_eV": [0.0, 0.06], "correction_for_the_hole's_images_already_included_eV": 3.01}}, {"line": "C 1s", "atom": "C3", "which_is": "C in C5H7O2, bonded to H and 2 C", "atoms_like_it_with_itself": 1, "bond_lengths_ang": {"H": [1.08], "C": [1.4, 1.41]}, "height_over_the_clean_face's_outermost_heavy_atom_ang": 1.9, "binding_energy_eV": {"r²SCAN": 288.91, "HSE06": 288.98, "PBEsol": 288.91}, "shifts": [{"from": "free Hacac's C bonded to H and 2 C", "eV": {"r²SCAN": -1.23, "HSE06": -1.18, "PBEsol": -1.33}, "initial-state_part_in_r²SCAN_eV": 0.02, "final-state_part_in_r²SCAN_eV": -1.25}], "in_r²SCAN": {"bader_charge_without_and_with_the_hole_e": [-0.02, -1.27], "species'_gain_of_bader_electrons_with_the_hole": 0.14, "correction_for_the_hole's_images_already_included_eV": 3.05}}, {"line": "C 1s", "atom": "C4", "which_is": "C in C5H7O2, bonded to 3 H and C", "atoms_like_it_with_itself": 2, "bond_lengths_ang": {"H": [1.09, 1.09, 1.09], "C": [1.5]}, "height_over_the_clean_face's_outermost_heavy_atom_ang": 2.2, "binding_energy_eV": {"r²SCAN": 289.99, "HSE06": 290.11, "PBEsol": 289.87}, "shifts": [{"from": "free Hacac's C bonded to 3 H and C (the mean of 2 such atoms, at 291.05 eV in r²SCAN, which lie from 290.88 to 291.21)", "eV": {"r²SCAN": -1.06, "HSE06": -0.98, "PBEsol": -1.17}, "initial-state_part_in_r²SCAN_eV": 0.06, "final-state_part_in_r²SCAN_eV": -1.12}], "in_r²SCAN": {"bader_charge_without_and_with_the_hole_e": [0.01, -1.15], "species'_gain_of_bader_electrons_with_the_hole": 0.11, "range_of_the_like_atoms'_initial-state_shifts_from_this_one_eV": [0.0, 0.12], "correction_for_the_hole's_images_already_included_eV": 3.12}}, {"line": "Zn 2p3/2", "atom": "Zn5", "which_is": "surface Zn bonded to 4 O, and to 2 O of the species", "atoms_like_it_with_itself": 1, "bond_lengths_ang": {"O": [2.07, 2.07, 2.13, 2.17], "species O": [2.11, 2.16]}, "height_over_the_clean_face's_outermost_heavy_atom_ang": -1.2, "binding_energy_eV": {"r²SCAN": 1025.79, "HSE06": 1025.95, "PBEsol": 1025.59}, "shifts": [{"from": "the substrate's own line", "eV": {"r²SCAN": 0.1, "HSE06": 0.1, "PBEsol": 0.04}, "initial-state_part_in_r²SCAN_eV": -0.45, "final-state_part_in_r²SCAN_eV": 0.55}], "in_r²SCAN": {"bader_charge_without_and_with_the_hole_e": [1.39, 1.99], "correction_for_the_hole's_images_already_included_eV": 2.73}}, {"line": "O 1s", "atom": "O6", "which_is": "surface O bonded to H and 3 Zn", "atoms_like_it_with_itself": 1, "bond_lengths_ang": {"H": [0.97], "Zn": [1.96, 1.96, 2.17]}, "hydrogen_bonds": ["donated to O, 2.07 Å from the H"], "height_over_the_clean_face's_outermost_heavy_atom_ang": -1.8, "binding_energy_eV": {"r²SCAN": 536.55, "HSE06": 536.58, "PBEsol": 536.5}, "shifts": [{"from": "the substrate's own line", "eV": {"r²SCAN": 1.6, "HSE06": 1.63, "PBEsol": 1.45}, "initial-state_part_in_r²SCAN_eV": 0.63, "final-state_part_in_r²SCAN_eV": 0.97}], "in_r²SCAN": {"bader_charge_without_and_with_the_hole_e": [-1.31, -0.86], "correction_for_the_hole's_images_already_included_eV": 2.67}}], "agreement_of_the_functionals": {"shifts_whose_sign_they_agree_on": 6, "shifts_whose_sign_they_disagree_on": 0, "other_shifts_within_0.1_eV_of_zero_in_one_or_more": 1, "their_mean_span": "0.15 eV, or 14% of the shifts' mean size"}, "clean_face's_top_atoms'_binding_energies_in_r²SCAN_eV": ["O bonded to H and Zn, 0.0 Å deep: 536.17", "Zn bonded to 4 O, 1.6 Å deep: 1026.02", "O bonded to 2 H and Zn, 0.0 Å deep: 537.30", "O bonded to H and 3 Zn, 1.6 Å deep: 536.60", "O bonded to 3 Zn, 1.6 Å deep: 534.72", "O bonded to 4 Zn, 2.6 Å deep: 534.95", "Zn bonded to 4 O, 2.6 Å deep: 1025.92"], "structure": {"about": "In Å, with z along the outward normal. The atoms with lines are numbered, and the rest of the species and the slab's nearest atoms follow.", "cell_ang": [[12.903, 0.0, 0.0], [0.0, 10.392, 0.0], [0.0, 0.0, 27.0]], "atoms": ["O1 0.00 0.00 0.00", "C2 0.21 0.25 1.22", "C3 1.48 0.37 1.81", "C4 -1.01 0.43 2.08", "Zn5 1.39 -0.94 -1.36", "O6 1.42 1.14 -1.94", "C 3.98 0.40 1.96", "C 2.71 0.14 1.18", "O 2.87 -0.25 -0.02", "H 3.79 0.78 2.96", "H 4.60 1.12 1.41", "H 4.57 -0.52 2.03", "H 1.51 0.65 2.86", "H -1.55 -0.52 2.10", "H -0.78 0.74 3.10", "H -1.67 1.17 1.61", "H 1.38 1.51 -1.05", "Zn -0.26 1.69 -2.79", "Zn 3.10 1.72 -2.77", "O -0.16 -1.49 -2.61", "O 2.96 -1.50 -2.58", "O 1.02 -2.53 0.01", "H 4.44 -2.13 0.60", "H 4.69 1.58 -0.94", "Zn 4.57 -0.97 -1.55", "H 0.06 -2.49 0.20", "H -1.77 1.51 -0.95", "H 4.51 3.53 0.69", "H 1.16 -3.35 -0.57", "H -2.01 3.49 0.63", "Zn -1.77 -0.99 -1.56", "O 4.96 3.22 -0.10", "H -2.64 -2.25 0.40", "O -1.49 3.24 -0.13", "O -1.86 1.03 -1.80", "O 5.07 -2.21 -0.12", "O 4.70 1.06 -1.78", "O -1.84 -2.30 -0.13", "O 0.99 3.32 -0.12", "O 3.04 1.05 -4.57"]}, "run_times": ["the ground state of a slab in VASP, in PBEsol and then r²SCAN and then HSE06, with its answer to a field (191 atoms): 5,542 s on 16 vCPUs (Intel Xeon).", "a core hole of a slab in VASP, in PBEsol and then r²SCAN and then HSE06, 6 runs (191 atoms): 2,475 to 3,809 s each on 16 vCPUs (AMD EPYC, Intel Xeon)."]}